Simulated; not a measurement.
{"formula": "Li3Ni4O8", "space_group": "C2/m", "property": "refractive index and optical absorption", "method": {"name": "r²SCAN+U by independent particles, moved to HSE06's gap, without excitons, local fields, phonons or spin–orbit coupling", "program": "dft", "known_error": "We have no test on magnets, and in our tests on 54 other crystals with direct gaps over 1.2 eV, it missed the refractive index measured below the gap by 3% on average."}, "notes": ["HSE06 can hold up moments and open a false gap in a compound that is really a metal, as many with one d electron or a mixed valence are.", "The onsets share the error of HSE06's gap. In our tests on 44 magnetic insulators of 3d metals, HSE06 missed the measured gap, mostly an edge of absorption, by 0.7 eV on average, and was usually too wide.", "Coordinates of k are in the reciprocal axes of the conventional cell.", "The remaining notes are on the crystal's structure and ground state.", "In our tests on oxides, the gap in r²SCAN with a U missed measured ones by 0.5 eV on average, and was about as often too wide as too narrow.", "r²SCAN+U can choose the wrong magnetic order, or give one to a crystal that really has none."], "caution": "Some of these results are doubtful; see the notes after them.", "structure": {"cell": {"a": 10.103, "b": 5.538, "c": 5.751, "beta": 124.47}, "sites": [["Li", "2a", 0, 0, 0], ["Li", "4e", 0.25, 0.25, 0], ["Ni", "2c", 0, 0, 0.5], ["Ni", "2d", 0, 0.5, 0.5], ["Ni", "4f", 0.25, 0.25, 0.5], ["O", "4i", 0.2233, 0, 0.7044], ["O", "4i", 0.2475, 0, 0.2796], ["O", "8j", 0.001, 0.2469, 0.7202]], "relaxed_in": "r²SCAN+U (U = 2.4 eV on Ni)", "starting_structure": "a calculated one from the Materials Project"}, "values": {"refractive_index_at_long_wavelengths": 2.48, "electronic_permittivity": 6.16, "refractive_index_at_589_nm": 2.83, "refractive_index_at_589_nm_by_polarisation": {"at 54° from c": 2.53, "at 20° from a": 2.89, "along b": 3.05}, "birefringence_at_long_wavelengths": 0.471, "birefringence_at_589_nm": 0.526, "abbe_number": null, "onset_of_direct_absorption_at_1_per_μm_eV": 2.26, "onset_above_band_gap_eV": 0.46, "onset_of_direct_absorption_at_10_per_μm_eV": 2.32, "direct_absorption_at_589_nm_per_μm": 0, "efficiency_of_an_ideal_solar_cell_0.5_μm_thick_by_direct_absorption_percent": 13.2}, "ground_state": {"method": "r²SCAN+U", "program": "dft", "energy_above_hull_meV_per_atom": 18, "magnetic_order": "ferrimagnetic"}, "notes_on_the_results": {"notes": ["Every transition is moved up by 1.45 eV, which makes the least direct gap 2.26 eV, as in HSE06. The band gap in HSE06 is 1.80 eV, and without a phonon or the flip of a spin nothing is absorbed between the two.", "The transition across r²SCAN+U's least direct gap, at a point near k = (0.17, 0.34, −0.46), is weak: its Kane energy 2|p|²/m is 0.05 eV, as a mean over polarisations. No transition at that point up to 3.0 eV higher has a mean Kane energy of 1 eV. But absorption is strong just above that gap, so the transition across the least direct gap doesn't describe the edge.", "Up to 9 eV, the mean ε₂, smoothed by 0.1 eV, has peaks of 2.3 at 2.8 eV and 10 at 4.5 eV.", "The mean index rises by 0.0728 from 656 to 486 nm, for an Abbe number of 25.3, which doesn't count, since the crystal absorbs at or near those wavelengths.", "Sunlight (AM1.5G) offers 19.7 mA/cm² above the band gap of 1.80 eV, of which a film 500 nm thick on a mirror, with no reflection at its front, absorbs 9.7 by direct transitions. With only the radiative loss of a perfect absorber with that gap, a film's efficiency would be 13.2%. That is as uncertain as the absorption near the edge.", "The shift exceeds the gap that it corrects, so the strength of the absorption near the edge is uncertain. Where that absorption is strong, the index is uncertain too, even at long wavelengths. In a magnet one shift for all transitions is crude, and those within an ion's own shell, which colour many such crystals, are missing."]}, "run_times": {"this_property": ["HSE06 single point with band energies (15 atoms, 48 k-points, bands at 4 k-points, spin-polarised): 49 s on 16 vCPUs (Intel Xeon).", "r²SCAN+U single point with independent-particle optics (15 atoms, 320 k-points, 160-point k-mesh for the optics, 120 bands, k·p interpolation between the k-points, spin-polarised): 73 s on 16 vCPUs (Intel Xeon).", "r²SCAN+U single point with independent-particle optics (15 atoms, 320 k-points, 1 k-point for the optics, 39 empty bands, spin-polarised): 57 s on 16 vCPUs (Intel Xeon).", "Together these used 48 vCPU-minutes."]}}